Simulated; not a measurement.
{"formula": "TiTa3Nb", "space_group": "C2/m", "property": "electric field gradients and quadrupole couplings", "method": {"name": "r²SCAN", "program": "dft", "known_error": "In our tests on 74 crystals, none a known magnet or with a U, 83 quadrupole couplings lay typically 10% from the measured ones, but small ones can be far off, and in four salts with nearly degenerate d orbitals Fe's Mössbauer splittings were mostly 1.6 to 3 times too large."}, "notes": ["The gradients are for atoms at rest. Vzz is the tensor's principal value of largest size. A coupling is the size of eQVzz/h, for the isotope's tabulated quadrupole moment Q (Stone, IAEA, INDC(NDS)-0833, 2021). A site's number counts its element's sites in the structure's order.", "Spin–orbit coupling is left out, which can move the gradients at and beside Ta. In our tests it moved some heavy elements' by next to nothing, and Bi's in Bi₂Se₃ by over half.", "The gradients are those of the magnetic state, whose order, uneven filling of the orbitals or slight distortion can give a site a gradient or an asymmetry that the structure's symmetry forbids. Where it makes a site's atoms differ, the largest is given. An NQR line leaves out the hyperfine field of that order, which would split it."], "caution": "Some of these results are doubtful; see the notes after them.", "structure": {"cell": {"a": 13.553, "b": 4.634, "c": 5.729, "beta": 97.81}, "sites": [["Ti", "4i", 0.0983, 0, 0.4551], ["Ta", "4i", 0.101, 0, 0.9513], ["Ta", "4i", 0.2986, 0, 0.3449], ["Ta", "4i", 0.4989, 0, 0.2534], ["Nb", "4i", 0.3009, 0, 0.8403]], "relaxed_in": "r²SCAN", "starting_structure": "a calculated one from the Alexandria database"}, "values": {"sites": {"Ti": {"Vzz_1e21_V_per_m2": 0.84, "asymmetry": 0.63, "isotope": "49Ti", "quadrupole_coupling_size_MHz": 5.03, "highest_NQR_line_MHz": 1.03}, "Ta1": {"Vzz_1e21_V_per_m2": 2.5, "asymmetry": 0.83, "isotope": "181Ta", "quadrupole_coupling_size_MHz": 192, "highest_NQR_line_MHz": 38.1}, "Ta2": {"Vzz_1e21_V_per_m2": -2.86, "asymmetry": 0.44, "isotope": "181Ta", "quadrupole_coupling_size_MHz": 219, "highest_NQR_line_MHz": 46.1}, "Ta3": {"Vzz_1e21_V_per_m2": -3.82, "asymmetry": 0.19, "isotope": "181Ta", "quadrupole_coupling_size_MHz": 293, "highest_NQR_line_MHz": 62.5}, "Nb": {"Vzz_1e21_V_per_m2": 1.37, "asymmetry": 0.64, "Vzz_axis": "along b", "isotope": "93Nb", "quadrupole_coupling_size_MHz": 10.6, "highest_NQR_line_MHz": 1.71}}}, "ground_state": {"method": "r²SCAN", "program": "dft", "energy_above_hull_meV_per_atom": 39, "magnetic_order": "ferromagnetic", "kind_of_order_is_decided_in_this_method": false}, "notes_on_the_results": {"notes": ["At Nb, a coarser mesh of k-points changes the gradient by 5%.", "By Löwdin's projections, Nb's d orbitals hold 4.53 electrons, and dxy + dx²−y² − (dxz + dyz)/2 − dz² is −0.03, with z along the axis of Vzz. These counts move charge from anions to cations, so they compare only between sites with like neighbours, and to about 0.03 electron. A positive imbalance makes Vzz more positive, but uneven p orbitals, which aren't counted, often outweigh it.", "At Ti, Ta1, Ta2 and Ta3, a coarser mesh of k-points may change the gradient by up to a quarter, or by 0.04 × 10²¹ V/m² where it is small.", "Where the asymmetry is near 1, Vzz's sign and axis say little.", "The remaining notes are on the crystal's structure and ground state.", "The magnetic order is undecided, since the lowest states are too close to rank with confidence. DFT often gives a metal weak moments that the real one lacks, so this one's may not be real.", "Spin–orbit coupling takes the ground state's largest spin moment from 0.20 to 0.10 μB."]}, "run_times": {"this_property": ["r²SCAN single point with electric field gradients, 2 runs (10 atoms, spin-polarised): 1.8 min (1,200 k-points) and 3.3 min (2,376 k-points) on 16 vCPUs (AMD EPYC).", "r²SCAN single point (10 atoms, 576 k-points, spin-polarised): 60 s on 16 vCPUs (AMD EPYC).", "Together these used 97 vCPU-minutes."]}}